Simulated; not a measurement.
{"formula": "AcHg2Al2", "space_group": "P4/nmm", "property": "electric field gradients and quadrupole couplings", "method": {"name": "r²SCAN", "program": "dft", "known_error": "These runs use's own PAW data, which differ from the ground state's."}, "notes": ["The gradients are for atoms at rest. Vzz is the tensor's principal value of largest size. A coupling is the size of eQVzz/h, for the isotope's tabulated quadrupole moment Q (Stone, IAEA, INDC(NDS)-0833, 2021). A site's number counts its element's sites in the structure's order.", "Spin–orbit coupling is left out, which can move the gradients at and beside Hg. In our tests it moved some heavy elements' by next to nothing, and Bi's in Bi₂Se₃ by over half."], "caution": "Some of these results are doubtful; see the notes after them.", "structure": {"origin_choice": 2, "cell": {"a": 4.611, "c": 11.153}, "sites": [["Ac", "2c", 0.25, 0.25, 0.2485], ["Hg", "2a", 0.75, 0.25, 0], ["Hg", "2c", 0.25, 0.25, 0.6315], ["Al", "2b", 0.75, 0.25, 0.5], ["Al", "2c", 0.25, 0.25, 0.8683]], "relaxed_in": "r²SCAN", "starting_structure": "a calculated one from the Alexandria database"}, "values": {"sites": {"Ac": {"Vzz_1e21_V_per_m2": 11.5, "asymmetry": 0.0}, "Hg1": {"Vzz_1e21_V_per_m2": -25.6, "asymmetry": 0.0, "Vzz_axis": "along c", "isotope": "201Hg", "quadrupole_coupling_size_MHz": 239, "highest_NQR_line_MHz": 120}, "Hg2": {"Vzz_1e21_V_per_m2": -1.28, "asymmetry": 0.0, "Vzz_axis": "along c (towards a neighbouring Al)", "isotope": "201Hg", "quadrupole_coupling_size_MHz": 12.0, "highest_NQR_line_MHz": 6.01}, "Al1": {"Vzz_1e21_V_per_m2": -1.83, "asymmetry": 0.0, "isotope": "27Al", "quadrupole_coupling_size_MHz": 6.49, "highest_NQR_line_MHz": 1.95}, "Al2": {"Vzz_1e21_V_per_m2": 0.1, "asymmetry": 0.0, "isotope": "27Al", "quadrupole_coupling_size_MHz": 0.34, "highest_NQR_line_MHz": 0.102}}}, "ground_state": {"method": "r²SCAN", "program": "dft", "energy_above_hull_meV_per_atom": 0, "magnetic_order": "none"}, "notes_on_the_results": {"notes": ["At Ac, Al1 and Al2, a coarser mesh of k-points may change the gradient by up to a quarter, or by 0.04 × 10²¹ V/m² where it is small.", "We haven't compared a gradient at Ac, Hg1 and Hg2 with measurement, so the known error doesn't cover it."]}, "run_times": {"this_property": ["r²SCAN single point with electric field gradients (10 atoms, 1,620 k-points): 57 s on 4 vCPUs (Intel Xeon).", "r²SCAN single point with electric field gradients on a coarser k-mesh as a check (10 atoms, 784 k-points): 35 s on 4 vCPUs (Intel Xeon).", "Together these used 6.1 vCPU-minutes."]}}